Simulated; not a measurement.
{"formula": "NaAl11O17", "space_group": "P6_3/mmc", "property": "the elastic constants, and the bulk, shear and Young's moduli", "method": {"name": "small strains, starting from the crystal as relaxed in MS2", "program": "VASP 6.6.1", "run_in": "MS2", "as_run": ["VASP strained the relaxed crystal, in MS2."], "in_general": "The cell is strained slightly along each independent direction, its atoms are relaxed, and the elastic constants are read from the stresses, in the ground state's own method and magnetic order. The moduli are Hill's means for a dense polycrystal at 0 K. They say how a perfect crystal gives at first, and nothing of when it yields or breaks. Our DFT code, VASP or ABINIT gives the forces and stresses, and our own scripts fit the constants to them. Outside our DFT code they also relax the atoms, and they correct VASP's stress for its cutoff.", "caveats": ["Real β-alumina has extra Na and O, disordered in its conducting planes. This is the ideal NaAl₁₁O₁₇."]}, "notes": ["VASP strained the relaxed crystal, in MS2."], "structure": {"cell": {"a": 5.591, "c": 22.55}, "sites": [["Na", "2c", "1/3", "2/3", 0.25], ["Al", "2a", 0, 0, 0], ["Al", "4f", "1/3", "2/3", 0.5249], ["Al", "4f", "1/3", "2/3", 0.6754], ["Al", "12k", 0.1674, 0.3348, 0.1067], ["O", "2d", "1/3", "2/3", 0.75], ["O", "4e", 0, 0, 0.1416], ["O", "4f", "1/3", "2/3", 0.0554], ["O", "12k", 0.157, 0.314, 0.5498], ["O", "12k", 0.4966, 0.9932, 0.146]], "relaxed_in": "MS2", "starting_structure": "a calculated one from the Materials Project"}, "values": {"bulk_modulus_in_GPa": 165, "shear_modulus_in_GPa": 75, "Young's_modulus_in_GPa": 195}, "notes_on_the_results": {"notes": ["Elastic constants in GPa (atoms relaxed under strains of about 1%, x along a and y in the plane of a and b): C₁₁ = 342, C₁₂ = 133, C₁₃ = 70.4, C₃₃ = 273, C₄₄ = 41.6.", "A polycrystal, by Hill's mean: bulk modulus 165 GPa, shear modulus 74.6 GPa, Young's modulus 195 GPa, Poisson's ratio 0.30."]}, "run_times": {"this_calculation": ["The learned potential PET-OMat, finite-difference Hessian to precondition DFT's relaxation, 5 runs (58 atoms): 17 to 29 s each on 4 vCPUs, summing to 1.9 min.", "VASP, MS2 relaxation in a fixed cell for the elastic constants, 3 runs (58 atoms, 54 k-points): from 13 min (1 step) to 32 min (3 steps) on 16 vCPUs (AMD EPYC), summing to 76 min.", "VASP, MS2 relaxation in a fixed cell for the elastic constants, 2 runs (58 atoms, 54 k-points): 43 min (5 steps) and 70 min (9 steps) on 32 vCPUs.", "Together these used 80 vCPU-hours."]}}